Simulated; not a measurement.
{"material": "WN on Si(111)", "family": "metallic compounds on silicon and germanium", "design": {"semiconductor": "Si", "face": "(111)", "contact": "WN"}, "name": "WN on Si(111)", "semiconductor": "Si", "semiconductor_face": "(111)", "contact": "WN", "contact_structure": "WC type", "contact_space_group": "P-6m2", "spin": "none, so any magnetic order is left out", "terminating_element": null, "segregated_element": null, "method": "Periodic cells of alternating semiconductor and contact, each with two interfaces and its own orientation of the contact, which takes the strain. The learned potential PET-MAD chose each cell's endings and arrangement. Our DFT code then relaxed all but the semiconductor's middle in r²SCAN (PAW, 480 eV). A barrier joins r²SCAN's Fermi level to the bulk's HSE06 band edges through the electrostatic potential in that middle, with spin–orbit coupling in the valence edge. It and the interface energy are means of the cell's two interfaces. The interface energy is against the bulk semiconductor and the strained contact, whose strain energy is the learned potential's, at the chemical potentials given, which are in the middle of any range that is left free, and against the pure element for any added atoms. That with no reservoir has each cell at the potentials that favour it least, of those that the two crystals allow. A relaxation has settled once its forces are under 0.12 eV/Å and the next step promises under 0.03 eV, or once they are under 0.35 eV/Å and two steps have gained under 0.03 eV.", "check_against_measurements": {"summary": "This method failed its comparison with measurements on such contacts. Against published barriers of 12 compound contacts on Si and Ge, half of them sputtered nitrides and most with one reading, it was 0.30 eV off (root mean square). The difference between two contacts was 0.36 eV off, which is worse than the 0.26 eV of predicting none, and had the right sign in only 7 of 18 pairs that differ by 0.2 eV or more. Three of the nitrides, including the worst miss, had an amorphous layer at the interface, which the calculation lacks, but it fails without them too. SiGe and interface energies are unchecked. So these values are this method's, and aren't known to be a real contact's.", "properties": {}}, "notes": ["every interface is clean and at 0 K; the search lets the outer 3 to 4 Å of each crystal mix, which for a reactive metal can take up most or all of the contact, as that may be only 11 Å thick", "the search is short and can miss the lowest arrangement, and the barriers have no image lowering or band bending", "the k-mesh is shifted to leave out the zone's centre, so states at a band's very edge aren't sampled; a negative barrier means that the Fermi level lies in the band, and its size is rough", "VASP supplied the band edges' small steps from the k-mesh to the true extrema, and the spin–orbit shift"], "caution": "Some of these results are doubtful; see the notes after them.", "electron_barrier_eV": 0.66, "hole_barrier_eV": 0.46, "hse06_band_gap_eV": 1.12, "interface_energy_J_per_m2": -1.6, "interface_energy_with_no_reservoir_J_per_m2": -1.38, "values_are": "means over the cells", "cells_without_a_result": 0, "barrier_standard_error_eV": 0.1, "barrier_standard_error_is": "from these cells' scatter", "chemical_potentials_against_the_elements_eV": {"Si": 0.0, "W": -0.16, "N": -0.16}, "cells": [{"contact_face": "(0001)", "contact_strains_percent": [-1.0, -1.0], "area_angstrom2": 89.7, "formula": "N67Si112W52", "electron_barrier_eV": 0.85, "hole_barrier_eV": 0.27, "interface_energy_J_per_m2": -1.6, "k_mesh": [4, 4, 1], "largest_force_eV_per_angstrom": 0.085, "relaxation_settled": true, "thickest_mixed_layer_angstrom": 1.0, "contact_atoms": 119, "contact_atoms_over_3.6_angstrom_from_the_semiconductors": 65, "structure_from_the_learned_potential": {"lattice_angstrom": [[-1.923, 9.993, 0.0], [-7.693, -6.662, 0.0], [1.688, -0.202, 37.49]], "species": ["N", "N", "N", "N", "N", "N", "N", "N", "N", "N", "N", "N", "N", "W", "W", "W", "W", "W", "W", "W", "W", "W", "W", "W", "W", "W", "N", "N", "N", "N", "N", "N", "N", "N", "N", "N", "N", "N", "N", "Si", "Si", "Si", "Si", "Si", "Si", "Si", "Si", "Si", "Si", "Si", "Si", "N", "Si", "Si", "Si", "Si", "Si", "Si", "Si", "Si", "Si", "Si", "Si", "Si", "Si", "Si", "Si", "Si", "Si", "Si", "Si", "Si", "Si", "Si", "Si", "Si", "Si", "Si", "Si", "Si", "Si", "Si", "Si", "Si", "Si", "Si", "Si", "Si", "Si", "Si", "Si", "Si", "Si", "Si", "Si", "Si", "Si", "Si", "Si", "Si", "Si", "Si", "Si", "Si", "Si", "Si", "Si", "Si", "Si", "Si", "Si", "Si", "Si", "Si", "Si", "Si", "Si", "Si", "Si", "Si", "Si", "Si", "Si", "Si", "Si", "Si", "Si", "Si", "Si", "Si", "Si", "Si", "Si", "Si", "Si", "Si", "Si", "Si", "Si", "Si", "Si", "Si", "Si", "N", "Si", "Si", "Si", "Si", "Si", "Si", "Si", "Si", "Si", "N", "N", "N", "N", "N", "N", "N", "N", "N", "N", "N", "N", "N", "W", "W", "W", "W", "W", "W", "W", "W", "W", "W", "W", "W", "W", "N", "N", "N", "N", "N", "N", "N", "N", "N", "N", "N", "N", "N", "W", "W", "W", "W", "W", "W", "W", "W", "W", "W", "W", "W", "W", "N", "N", "N", "N", "N", "N", "N", "N", "N", "N", "N", "N", "N", "W", "W", "W", "W", "W", "W", "W", "W", "W", "W", "W", "W", "W"], "cartesian_positions_angstrom": [[-3.929, -1.462, -15.826], [-3.622, 4.162, -15.829], [-6.601, -5.587, -15.833], [-6.138, 2.885, -15.813], [-3.484, 6.989, -15.808], [-5.997, 5.701, -15.804], [-6.453, -2.76, -15.79], [-3.787, 1.362, -15.752], [-1.245, 2.621, -15.754], [-6.308, 0.073, -15.749], [-1.423, -0.216, -15.747], [-1.106, 5.45, -15.746], [-8.659, 1.586, -15.747], [-5.535, -1.398, -14.379], [-5.711, -4.24, -14.386], [-7.767, 2.99, -14.378], [-5.124, 7.083, -14.376], [-2.766, 5.523, -14.374], [-5.24, 4.254, -14.369], [-2.869, 2.736, -14.335], [-0.521, 1.126, -14.335], [-3.08, -0.1, -14.326], [-5.419, 1.444, -14.309], [-8.068, -2.665, -14.307], [-2.594, 8.328, -14.299], [-7.925, 0.149, -14.25], [-3.94, -1.484, -13.166], [-6.58, -5.578, -13.168], [-3.636, 4.177, -13.159], [-6.382, -2.798, -13.124], [-6.14, 2.933, -13.127], [-3.532, 6.954, -13.122], [-6.018, 5.713, -13.082], [-1.178, 2.569, -13.061], [-3.8, 1.467, -13.04], [-1.514, -0.287, -13.031], [-6.249, 0.007, -13.031], [-8.598, 1.686, -13.009], [-1.21, 5.444, -13.007], [-0.592, 2.422, -11.36], [-1.968, -0.819, -11.341], [-6.432, -2.818, -11.346], [-4.001, 2.083, -11.336], [-6.071, -0.511, -11.321], [-8.199, 2.231, -11.324], [-1.816, 5.542, -11.301], [-5.85, 5.59, -11.284], [-3.788, 6.796, -11.075], [-6.034, 3.224, -11.045], [-3.968, -0.018, -10.415], [-0.181, 0.291, -10.41], [-5.22, -3.59, -10.342], [-2.342, 3.457, -10.386], [-7.944, 0.217, -10.243], [-5.557, -3.438, -8.555], [-3.805, 6.678, -8.457], [-5.776, 3.291, -8.451], [-7.689, -6.62, -8.123], [-3.865, -0.029, -8.117], [-1.966, 3.362, -8.115], [-7.697, -0.002, -8.001], [-7.586, -2.303, -7.54], [-3.918, 4.492, -7.484], [-7.615, 4.426, -7.496], [-3.778, -2.279, -7.491], [-1.98, 7.769, -7.427], [-5.757, 1.16, -7.429], [-1.943, 1.124, -7.411], [-7.693, -2.221, -5.104], [-1.923, 7.773, -5.104], [-5.77, 1.11, -5.104], [-7.693, 4.442, -5.104], [-1.923, 1.11, -5.104], [-3.846, 4.442, -5.104], [-3.846, -2.221, -5.104], [-5.77, -1.11, -4.318], [-7.693, 2.221, -4.318], [-3.846, 2.221, -4.318], [-5.77, 5.552, -4.318], [-7.693, -4.442, -4.318], [-1.923, 5.552, -4.318], [-1.923, -1.11, -4.318], [-5.77, -1.11, -1.963], [-7.693, 2.221, -1.963], [-3.846, 2.221, -1.963], [-5.77, 5.552, -1.963], [-7.693, -4.442, -1.963], [-1.923, 5.552, -1.963], [-1.923, -1.11, -1.963], [-3.846, 0.0, -1.178], [-5.77, 3.331, -1.178], [-1.923, 3.331, -1.178], [-3.846, 6.662, -1.178], [-5.77, -3.331, -1.178], [-7.693, 0.0, -1.178], [-1.923, 9.993, -1.178], [-3.846, 0.0, 1.178], [-5.77, 3.331, 1.178], [-1.923, 3.331, 1.178], [-3.846, 6.662, 1.178], [-5.77, -3.331, 1.178], [-7.693, 0.0, 1.178], [-1.923, 9.993, 1.178], [-1.923, 1.11, 1.963], [-3.846, 4.442, 1.963], [-7.693, -2.221, 1.963], [-1.923, 7.773, 1.963], [-3.846, -2.221, 1.963], [-5.77, 1.11, 1.963], [-7.693, 4.442, 1.963], [-1.923, 1.11, 4.318], [-3.846, 4.442, 4.318], [-7.693, -2.221, 4.318], [-1.923, 7.773, 4.318], [-3.846, -2.221, 4.318], [-5.77, 1.11, 4.318], [-7.693, 4.442, 4.318], [-7.693, -4.442, 5.104], [-1.923, 5.552, 5.104], [-5.77, -1.11, 5.104], [-7.693, 2.221, 5.104], [-1.923, -1.11, 5.104], [-3.846, 2.221, 5.104], [-5.77, 5.552, 5.104], [-5.785, 5.566, 7.422], [-5.743, -1.113, 7.455], [-1.957, 5.498, 7.453], [-7.726, 2.28, 7.468], [-3.758, 2.229, 7.472], [-1.865, -1.059, 7.477], [-7.775, -4.481, 7.518], [-7.715, 0.015, 8.062], [-5.715, 3.333, 8.134], [-3.874, 6.702, 8.157], [-5.821, -3.367, 8.166], [-3.815, -0.004, 8.279], [-1.923, 3.363, 8.503], [-9.596, 3.322, 8.504], [-8.001, -0.156, 10.331], [-5.392, 3.188, 10.436], [-4.136, 6.81, 10.465], [-5.805, -3.535, 10.477], [-3.946, 0.159, 10.668], [-5.14, 1.464, 10.832], [-9.55, 3.162, 11.201], [-1.92, 3.531, 11.214], [-7.39, 4.17, 11.414], [-2.129, 7.445, 11.41], [-7.474, -2.154, 11.425], [-4.157, -2.232, 11.439], [-6.71, 1.32, 11.457], [-3.962, 4.753, 11.461], [-1.936, 1.143, 11.516], [-7.154, -1.529, 13.103], [-1.841, 6.866, 13.11], [-4.637, -2.843, 13.129], [-6.898, 4.231, 13.139], [-4.256, 5.368, 13.144], [-6.951, 1.42, 13.163], [-9.367, 2.978, 13.232], [-1.939, 3.889, 13.233], [-2.076, 1.131, 13.27], [-7.269, -4.251, 13.271], [-2.235, -1.654, 13.281], [-4.573, -0.129, 13.294], [-4.435, 2.695, 13.297], [-5.917, 5.592, 14.364], [-1.069, 5.328, 14.389], [-6.224, -0.083, 14.413], [-6.349, -2.886, 14.416], [-3.43, 6.853, 14.42], [-8.601, 1.502, 14.427], [-6.071, 2.785, 14.437], [-3.738, 1.238, 14.5], [-8.464, 4.318, 14.494], [-1.343, -0.332, 14.51], [-3.834, -1.562, 14.515], [-1.167, 2.51, 14.513], [-3.552, 4.01, 14.516], [-7.117, -1.426, 15.834], [-1.792, 6.78, 15.844], [-6.966, 1.394, 15.856], [-6.803, 4.231, 15.865], [-4.737, -2.966, 15.877], [-4.313, 5.503, 15.875], [-9.323, 2.929, 15.93], [-1.915, 3.977, 15.926], [-2.084, 1.144, 15.942], [-4.621, -0.136, 15.951], [-7.242, -4.227, 15.949], [-2.221, -1.686, 15.958], [-4.461, 2.68, 15.957], [-8.427, 4.298, 17.369], [-8.582, 1.471, 17.343], [-1.035, 5.348, 17.322], [-1.201, 2.508, 17.383], [-1.34, -0.294, 17.386], [-3.406, 6.852, 17.339], [-3.558, 4.064, 17.366], [-3.7, 1.222, 17.388], [-3.869, -1.598, 17.371], [-5.932, 5.584, 17.317], [-6.097, 2.771, 17.342], [-6.246, -0.055, 17.351], [-6.36, -2.853, 17.346], [-6.819, 4.215, 18.798], [-6.969, 1.393, 18.799], [-7.113, -1.418, 18.798], [-7.257, -4.236, 18.808], [-9.328, 2.93, 18.813], [-1.785, 6.783, 18.792], [-1.931, 3.97, 18.806], [-2.084, 1.146, 18.83], [-2.238, -1.673, 18.81], [-4.309, 5.503, 18.782], [-4.456, 2.682, 18.801], [-4.613, -0.139, 18.815], [-4.753, -2.958, 18.8], [-8.472, 4.297, 20.257], [-8.588, 1.488, 20.26], [-1.038, 5.341, 20.228], [-1.185, 2.5, 20.263], [-1.338, -0.291, 20.266], [-3.422, 6.857, 20.225], [-3.573, 4.057, 20.235], [-3.719, 1.223, 20.27], [-3.884, -1.582, 20.248], [-5.926, 5.59, 20.217], [-6.083, 2.746, 20.232], [-6.235, -0.054, 20.28], [-6.383, -2.866, 20.258]]}, "structure_relaxed_in_r2scan": {"lattice_angstrom": [[-1.923, 9.993, 0.0], [-7.693, -6.662, 0.0], [1.675, -0.185, 37.473]], "species": ["N", "N", "N", "N", "N", "N", "N", "N", "N", "N", "N", "N", "N", "W", "W", "W", "W", "W", "W", "W", "W", "W", "W", "W", "W", "W", "N", "N", "N", "N", "N", "N", "N", "N", "N", "N", "N", "N", "N", "Si", "Si", "Si", "Si", "Si", "Si", "Si", "Si", "Si", "Si", "Si", "Si", "N", "Si", "Si", "Si", "Si", "Si", "Si", "Si", "Si", "Si", "Si", "Si", "Si", "Si", "Si", "Si", "Si", "Si", "Si", "Si", "Si", "Si", "Si", "Si", "Si", "Si", "Si", "Si", "Si", "Si", "Si", "Si", "Si", "Si", "Si", "Si", "Si", "Si", "Si", "Si", "Si", "Si", "Si", "Si", "Si", "Si", "Si", "Si", "Si", "Si", "Si", "Si", "Si", "Si", "Si", "Si", "Si", "Si", "Si", "Si", "Si", "Si", "Si", "Si", "Si", "Si", "Si", "Si", "Si", "Si", "Si", "Si", "Si", "Si", "Si", "Si", "Si", "Si", "Si", "Si", "Si", "Si", "Si", "Si", "Si", "Si", "Si", "Si", "Si", "Si", "Si", "Si", "N", "Si", "Si", "Si", "Si", "Si", "Si", "Si", "Si", "Si", "N", "N", "N", "N", "N", "N", "N", "N", "N", "N", "N", "N", "N", "W", "W", "W", "W", "W", "W", "W", "W", "W", "W", "W", "W", "W", "N", "N", "N", "N", "N", "N", "N", "N", "N", "N", "N", "N", "N", "W", "W", "W", "W", "W", "W", "W", "W", "W", "W", "W", "W", "W", "N", "N", "N", "N", "N", "N", "N", "N", "N", "N", "N", "N", "N", "W", "W", "W", "W", "W", "W", "W", "W", "W", "W", "W", "W", "W"], "cartesian_positions_angstrom": [[-3.938, -1.457, -15.814], [-3.632, 4.157, -15.796], [-6.61, -5.59, -15.8], [-6.141, 2.887, -15.78], [-3.488, 7.006, -15.769], [-6.003, 5.696, -15.764], [-6.461, -2.772, -15.751], [-3.78, 1.362, -15.718], [-1.272, 2.613, -15.702], [-6.324, 0.072, -15.727], [-1.428, -0.221, -15.686], [-1.104, 5.465, -15.701], [-8.665, 1.6, -15.662], [-5.54, -1.397, -14.365], [-5.721, -4.23, -14.373], [-7.769, 2.993, -14.34], [-5.124, 7.082, -14.366], [-2.773, 5.536, -14.36], [-5.252, 4.248, -14.358], [-2.887, 2.733, -14.306], [-0.526, 1.136, -14.305], [-3.078, -0.103, -14.311], [-5.422, 1.451, -14.299], [-8.08, -2.668, -14.305], [-2.612, 8.337, -14.276], [-7.928, 0.147, -14.242], [-3.946, -1.49, -13.155], [-6.584, -5.565, -13.146], [-3.648, 4.183, -13.15], [-6.401, -2.788, -13.109], [-6.144, 2.933, -13.115], [-3.542, 6.955, -13.117], [-6.027, 5.715, -13.077], [-1.194, 2.583, -13.034], [-3.807, 1.452, -13.015], [-1.515, -0.269, -12.999], [-6.256, 0.007, -13.019], [-8.615, 1.675, -12.983], [-1.2, 5.441, -12.997], [-0.605, 2.432, -11.321], [-1.98, -0.827, -11.31], [-6.437, -2.824, -11.322], [-4.017, 2.083, -11.3], [-6.077, -0.517, -11.296], [-8.2, 2.235, -11.296], [-1.838, 5.538, -11.282], [-5.843, 5.587, -11.274], [-3.792, 6.798, -11.08], [-6.039, 3.22, -11.058], [-3.97, -0.017, -10.413], [-0.194, 0.286, -10.409], [-5.217, -3.603, -10.337], [-2.369, 3.458, -10.373], [-7.958, 0.21, -10.246], [-5.549, -3.45, -8.537], [-3.795, 6.672, -8.454], [-5.76, 3.284, -8.445], [-7.678, -6.624, -8.118], [-3.862, -0.042, -8.11], [-1.964, 3.363, -8.104], [-7.69, -0.007, -8.001], [-7.571, -2.314, -7.553], [-3.911, 4.491, -7.477], [-7.607, 4.419, -7.493], [-3.772, -2.289, -7.49], [-1.972, 7.762, -7.43], [-5.75, 1.154, -7.429], [-1.938, 1.118, -7.417], [-7.693, -2.221, -5.104], [-1.923, 7.773, -5.104], [-5.77, 1.11, -5.104], [-7.693, 4.442, -5.104], [-1.923, 1.11, -5.104], [-3.846, 4.442, -5.104], [-3.846, -2.221, -5.104], [-5.77, -1.11, -4.318], [-7.693, 2.221, -4.318], [-3.846, 2.221, -4.318], [-5.77, 5.552, -4.318], [-7.693, -4.442, -4.318], [-1.923, 5.552, -4.318], [-1.923, -1.11, -4.318], [-5.77, -1.11, -1.963], [-7.693, 2.221, -1.963], [-3.846, 2.221, -1.963], [-5.77, 5.552, -1.963], [-7.693, -4.442, -1.963], [-1.923, 5.552, -1.963], [-1.923, -1.11, -1.963], [-3.846, 0.0, -1.178], [-5.77, 3.331, -1.178], [-1.923, 3.331, -1.178], [-3.846, 6.662, -1.178], [-5.77, -3.331, -1.178], [-7.693, 0.0, -1.178], [-1.923, 9.993, -1.178], [-3.846, 0.0, 1.178], [-5.77, 3.331, 1.178], [-1.923, 3.331, 1.178], [-3.846, 6.662, 1.178], [-5.77, -3.331, 1.178], [-7.693, 0.0, 1.178], [-1.923, 9.993, 1.178], [-1.923, 1.11, 1.963], [-3.846, 4.442, 1.963], [-7.693, -2.221, 1.963], [-1.923, 7.773, 1.963], [-3.846, -2.221, 1.963], [-5.77, 1.11, 1.963], [-7.693, 4.442, 1.963], [-1.923, 1.11, 4.318], [-3.846, 4.442, 4.318], [-7.693, -2.221, 4.318], [-1.923, 7.773, 4.318], [-3.846, -2.221, 4.318], [-5.77, 1.11, 4.318], [-7.693, 4.442, 4.318], [-7.693, -4.442, 5.104], [-1.923, 5.552, 5.104], [-5.77, -1.11, 5.104], [-7.693, 2.221, 5.104], [-1.923, -1.11, 5.104], [-3.846, 2.221, 5.104], [-5.77, 5.552, 5.104], [-5.776, 5.565, 7.423], [-5.733, -1.115, 7.46], [-1.951, 5.493, 7.454], [-7.727, 2.282, 7.466], [-3.753, 2.221, 7.474], [-1.866, -1.056, 7.476], [-7.771, -4.493, 7.513], [-7.706, 0.016, 8.045], [-5.712, 3.328, 8.123], [-3.864, 6.705, 8.148], [-5.819, -3.377, 8.153], [-3.812, -0.012, 8.298], [-1.91, 3.358, 8.496], [-9.593, 3.316, 8.505], [-7.979, -0.158, 10.313], [-5.348, 3.189, 10.416], [-4.12, 6.828, 10.459], [-5.789, -3.537, 10.469], [-3.93, 0.152, 10.696], [-5.12, 1.48, 10.848], [-9.544, 3.157, 11.229], [-1.927, 3.533, 11.2], [-7.371, 4.142, 11.398], [-2.112, 7.45, 11.379], [-7.483, -2.168, 11.394], [-4.15, -2.233, 11.422], [-6.694, 1.33, 11.432], [-3.964, 4.771, 11.439], [-1.924, 1.149, 11.516], [-7.134, -1.508, 13.056], [-1.832, 6.856, 13.078], [-4.636, -2.854, 13.102], [-6.882, 4.22, 13.13], [-4.257, 5.391, 13.123], [-6.949, 1.438, 13.135], [-9.367, 2.99, 13.234], [-1.942, 3.885, 13.224], [-2.073, 1.14, 13.277], [-7.278, -4.249, 13.257], [-2.225, -1.639, 13.266], [-4.557, -0.112, 13.263], [-4.427, 2.687, 13.289], [-5.913, 5.587, 14.351], [-1.058, 5.324, 14.348], [-6.216, -0.064, 14.38], [-6.352, -2.884, 14.376], [-3.424, 6.868, 14.4], [-8.598, 1.502, 14.402], [-6.06, 2.784, 14.431], [-3.726, 1.236, 14.49], [-8.461, 4.329, 14.484], [-1.336, -0.324, 14.506], [-3.828, -1.552, 14.488], [-1.172, 2.524, 14.512], [-3.544, 4.018, 14.492], [-7.113, -1.419, 15.752], [-1.775, 6.756, 15.756], [-6.968, 1.391, 15.803], [-6.808, 4.23, 15.842], [-4.739, -2.962, 15.8], [-4.308, 5.506, 15.84], [-9.31, 2.927, 15.895], [-1.907, 3.986, 15.904], [-2.081, 1.14, 15.923], [-4.613, -0.132, 15.915], [-7.23, -4.202, 15.909], [-2.208, -1.695, 15.907], [-4.452, 2.679, 15.914], [-8.423, 4.289, 17.384], [-8.654, 1.436, 17.303], [-0.99, 5.431, 17.292], [-1.205, 2.489, 17.386], [-1.332, -0.274, 17.378], [-3.333, 6.84, 17.329], [-3.593, 4.049, 17.337], [-3.703, 1.26, 17.374], [-3.88, -1.632, 17.369], [-5.978, 5.622, 17.259], [-6.027, 2.802, 17.336], [-6.277, -0.123, 17.315], [-6.359, -2.797, 17.286], [-6.79, 4.224, 18.732], [-6.978, 1.399, 18.67], [-7.119, -1.418, 18.892], [-7.25, -4.212, 18.793], [-9.316, 2.93, 18.819], [-1.806, 6.808, 18.877], [-1.924, 3.981, 18.802], [-2.097, 1.142, 18.819], [-2.237, -1.671, 18.767], [-4.318, 5.508, 18.699], [-4.455, 2.685, 18.82], [-4.634, -0.123, 18.818], [-4.758, -2.954, 18.844], [-8.547, 4.335, 20.282], [-8.524, 1.501, 20.245], [-1.052, 5.33, 20.246], [-1.223, 2.491, 20.271], [-1.318, -0.264, 20.265], [-3.489, 6.859, 20.241], [-3.582, 4.114, 20.208], [-3.701, 1.212, 20.283], [-3.946, -1.578, 20.261], [-5.872, 5.591, 20.185], [-6.156, 2.706, 20.258], [-6.279, 0.054, 20.251], [-6.38, -2.888, 20.257]]}}, {"contact_face": "(0001)", "contact_strains_percent": [2.0, 2.0], "area_angstrom2": 51.3, "formula": "N37Si65W28", "electron_barrier_eV": 0.54, "hole_barrier_eV": 0.58, "interface_energy_J_per_m2": -1.67, "rough_electron_barriers_at_the_semiconductors_upper_and_lower_faces_from_the_field_in_its_middle_eV": [0.81, 0.27], "k_mesh": [4, 4, 1], "largest_force_eV_per_angstrom": 0.077, "relaxation_settled": true, "thickest_mixed_layer_angstrom": 0.5, "contact_atoms": 65, "contact_atoms_over_3.6_angstrom_from_the_semiconductors": 35, "structure_from_the_learned_potential": {"lattice_angstrom": [[7.693, 0.0, 0.0], [-3.846, 6.662, 0.0], [-1.148, -1.654, 37.561]], "species": ["N", "N", "N", "N", "N", "N", "N", "W", "W", "W", "W", "W", "W", "W", "N", "N", "N", "N", "N", "N", "N", "Si", "Si", "Si", "Si", "Si", "N", "Si", "Si", "Si", "Si", "Si", "Si", "Si", "Si", "Si", "Si", "Si", "Si", "Si", "Si", "Si", "Si", "Si", "Si", "Si", "Si", "Si", "Si", "Si", "Si", "Si", "Si", "Si", "Si", "Si", "Si", "Si", "Si", "Si", "Si", "Si", "Si", "Si", "Si", "Si", "Si", "Si", "Si", "Si", "Si", "Si", "Si", "Si", "Si", "Si", "Si", "Si", "Si", "Si", "Si", "N", "Si", "Si", "Si", "Si", "Si", "Si", "N", "N", "N", "N", "N", "N", "N", "W", "W", "W", "W", "W", "W", "W", "N", "N", "N", "N", "N", "N", "N", "W", "W", "W", "W", "W", "W", "W", "N", "N", "N", "N", "N", "N", "N", "W", "W", "W", "W", "W", "W", "W"], "cartesian_positions_angstrom": [[1.772, 3.303, -16.092], [3.959, 1.4, -16.058], [-0.982, 2.33, -16.024], [2.304, 6.164, -16.007], [-0.453, 5.198, -15.983], [1.226, 0.416, -15.991], [4.507, 4.244, -15.977], [0.145, 3.609, -14.626], [2.338, 1.722, -14.619], [2.823, 4.573, -14.599], [0.629, 6.486, -14.593], [7.282, 0.748, -14.594], [5.039, 2.648, -14.58], [-2.08, 5.474, -14.516], [1.771, 3.309, -13.481], [3.955, 1.402, -13.434], [-0.945, 2.36, -13.399], [2.241, 6.206, -13.339], [1.296, 0.428, -13.33], [4.394, 4.2, -13.293], [-0.392, 5.136, -13.29], [-0.752, 2.106, -11.674], [5.865, 0.1, -11.647], [3.897, 3.898, -11.586], [1.579, 0.554, -11.582], [-0.15, 4.928, -11.506], [0.886, 2.054, -11.152], [1.704, 3.524, -10.794], [3.761, 0.403, -10.647], [3.826, 5.951, -10.476], [-1.854, 3.623, -10.449], [1.929, 3.391, -8.361], [3.827, 0.047, -8.3], [3.862, 6.591, -8.211], [-1.877, 3.348, -8.152], [1.91, 1.158, -7.505], [5.78, 1.089, -7.48], [0.044, 4.492, -7.458], [3.845, 4.405, -7.419], [1.923, 1.11, -5.104], [0.0, 4.442, -5.104], [5.77, 1.11, -5.104], [3.846, 4.442, -5.104], [3.846, 2.221, -4.318], [1.923, 5.552, -4.318], [0.0, 2.221, -4.318], [-1.923, 5.552, -4.318], [3.846, 2.221, -1.963], [1.923, 5.552, -1.963], [0.0, 2.221, -1.963], [-1.923, 5.552, -1.963], [-1.923, 3.331, -1.178], [-3.846, 6.662, -1.178], [1.923, 3.331, -1.178], [0.0, 6.662, -1.178], [-1.923, 3.331, 1.178], [-3.846, 6.662, 1.178], [1.923, 3.331, 1.178], [0.0, 6.662, 1.178], [0.0, 4.442, 1.963], [1.923, 1.11, 1.963], [3.846, 4.442, 1.963], [5.77, 1.11, 1.963], [0.0, 4.442, 4.318], [1.923, 1.11, 4.318], [3.846, 4.442, 4.318], [5.77, 1.11, 4.318], [1.923, 5.552, 5.104], [3.846, 2.221, 5.104], [-1.923, 5.552, 5.104], [0.0, 2.221, 5.104], [0.012, 2.299, 7.481], [1.89, 5.568, 7.446], [-1.95, 5.531, 7.467], [3.847, 2.168, 7.454], [-0.032, 0.05, 8.136], [2.007, 3.361, 8.268], [-0.049, 6.622, 8.335], [5.718, 3.31, 8.301], [-0.203, 0.118, 10.435], [2.514, 3.394, 10.59], [-0.238, 3.242, 11.064], [-0.35, 6.563, 10.728], [-1.916, 3.197, 10.717], [0.84, 1.916, 11.423], [0.726, 4.621, 11.412], [4.209, 4.799, 11.469], [5.412, 0.958, 11.392], [-1.023, 6.404, 13.257], [0.685, 1.654, 13.182], [3.965, 5.318, 13.174], [1.111, 4.541, 13.184], [5.565, 0.739, 13.166], [-1.608, 3.543, 13.359], [3.379, 2.594, 13.312], [-2.653, 6.692, 14.398], [-0.512, 4.826, 14.464], [2.272, 5.766, 14.383], [3.896, 1.009, 14.443], [1.741, 2.926, 14.437], [-1.015, 1.973, 14.439], [4.47, 3.816, 14.517], [0.635, 1.642, 15.842], [-1.039, 6.4, 15.901], [1.179, 4.516, 15.846], [3.913, 5.455, 15.858], [5.573, 0.682, 15.832], [-1.571, 3.532, 15.961], [3.362, 2.58, 15.944], [3.93, 0.987, 17.3], [-1.018, 1.931, 17.283], [4.464, 3.872, 17.336], [2.274, 5.773, 17.267], [1.704, 2.92, 17.287], [-0.464, 4.814, 17.304], [1.153, 0.064, 17.272], [-1.031, 6.398, 18.707], [5.57, 0.68, 18.7], [3.369, 2.593, 18.728], [1.174, 4.501, 18.703], [0.618, 1.645, 18.686], [-1.582, 3.542, 18.733], [3.908, 5.449, 18.708], [3.927, 1.018, 20.125], [-1.044, 1.965, 20.114], [4.456, 3.857, 20.165], [2.273, 5.758, 20.117], [1.731, 2.931, 20.116], [-0.488, 4.807, 20.128], [1.155, 0.044, 20.097]]}, "structure_relaxed_in_r2scan": {"lattice_angstrom": [[7.693, 0.0, 0.0], [-3.846, 6.662, 0.0], [-1.123, -1.661, 37.475]], "species": ["N", "N", "N", "N", "N", "N", "N", "W", "W", "W", "W", "W", "W", "W", "N", "N", "N", "N", "N", "N", "N", "Si", "Si", "Si", "Si", "Si", "N", "Si", "Si", "Si", "Si", "Si", "Si", "Si", "Si", "Si", "Si", "Si", "Si", "Si", "Si", "Si", "Si", "Si", "Si", "Si", "Si", "Si", "Si", "Si", "Si", "Si", "Si", "Si", "Si", "Si", "Si", "Si", "Si", "Si", "Si", "Si", "Si", "Si", "Si", "Si", "Si", "Si", "Si", "Si", "Si", "Si", "Si", "Si", "Si", "Si", "Si", "Si", "Si", "Si", "Si", "N", "Si", "Si", "Si", "Si", "Si", "Si", "N", "N", "N", "N", "N", "N", "N", "W", "W", "W", "W", "W", "W", "W", "N", "N", "N", "N", "N", "N", "N", "W", "W", "W", "W", "W", "W", "W", "N", "N", "N", "N", "N", "N", "N", "W", "W", "W", "W", "W", "W", "W"], "cartesian_positions_angstrom": [[1.77, 3.3, -16.026], [3.949, 1.396, -15.987], [-0.994, 2.34, -15.968], [2.3, 6.164, -15.93], [-0.454, 5.194, -15.932], [1.234, 0.424, -15.915], [4.5, 4.252, -15.915], [0.137, 3.607, -14.584], [2.337, 1.72, -14.566], [2.82, 4.566, -14.554], [0.636, 6.484, -14.554], [7.271, 0.752, -14.559], [5.029, 2.644, -14.551], [-2.082, 5.487, -14.492], [1.758, 3.307, -13.419], [3.953, 1.396, -13.388], [-0.96, 2.365, -13.372], [2.257, 6.203, -13.295], [1.281, 0.428, -13.294], [4.414, 4.207, -13.263], [-0.404, 5.139, -13.258], [-0.813, 2.087, -11.638], [5.863, 0.099, -11.598], [3.919, 3.874, -11.566], [1.548, 0.554, -11.542], [-0.162, 4.951, -11.465], [0.837, 2.049, -11.146], [1.707, 3.513, -10.886], [3.753, 0.437, -10.654], [3.806, 5.913, -10.431], [-1.835, 3.638, -10.43], [1.94, 3.398, -8.406], [3.828, 0.028, -8.305], [3.878, 6.599, -8.188], [-1.875, 3.346, -8.138], [1.926, 1.173, -7.508], [5.776, 1.083, -7.484], [0.056, 4.477, -7.463], [3.839, 4.408, -7.422], [1.923, 1.11, -5.104], [0.0, 4.442, -5.104], [5.77, 1.11, -5.104], [3.846, 4.442, -5.104], [3.846, 2.221, -4.318], [1.923, 5.552, -4.318], [0.0, 2.221, -4.318], [-1.923, 5.552, -4.318], [3.846, 2.221, -1.963], [1.923, 5.552, -1.963], [0.0, 2.221, -1.963], [-1.923, 5.552, -1.963], [-1.923, 3.331, -1.178], [-3.846, 6.662, -1.178], [1.923, 3.331, -1.178], [0.0, 6.662, -1.178], [-1.923, 3.331, 1.178], [-3.846, 6.662, 1.178], [1.923, 3.331, 1.178], [0.0, 6.662, 1.178], [0.0, 4.442, 1.963], [1.923, 1.11, 1.963], [3.846, 4.442, 1.963], [5.77, 1.11, 1.963], [0.0, 4.442, 4.318], [1.923, 1.11, 4.318], [3.846, 4.442, 4.318], [5.77, 1.11, 4.318], [1.923, 5.552, 5.104], [3.846, 2.221, 5.104], [-1.923, 5.552, 5.104], [0.0, 2.221, 5.104], [-0.017, 2.312, 7.49], [1.88, 5.57, 7.456], [-1.959, 5.534, 7.474], [3.843, 2.166, 7.454], [-0.047, 0.064, 8.127], [1.995, 3.361, 8.255], [-0.062, 6.627, 8.341], [5.688, 3.325, 8.331], [-0.217, 0.116, 10.429], [2.529, 3.383, 10.568], [-0.216, 3.219, 11.035], [-0.336, 6.538, 10.764], [-1.912, 3.208, 10.76], [0.87, 1.902, 11.393], [0.751, 4.592, 11.397], [4.204, 4.805, 11.449], [5.413, 0.971, 11.383], [-0.988, 6.408, 13.235], [0.696, 1.654, 13.166], [3.973, 5.338, 13.16], [1.13, 4.53, 13.175], [5.59, 0.729, 13.163], [-1.579, 3.545, 13.326], [3.401, 2.601, 13.295], [-2.62, 6.7, 14.382], [-0.488, 4.823, 14.442], [2.29, 5.762, 14.374], [3.92, 1.014, 14.426], [1.762, 2.916, 14.424], [-0.994, 1.972, 14.423], [4.498, 3.826, 14.484], [0.658, 1.638, 15.795], [-1.02, 6.397, 15.858], [1.184, 4.513, 15.819], [3.946, 5.448, 15.81], [5.594, 0.685, 15.788], [-1.553, 3.531, 15.913], [3.383, 2.581, 15.898], [3.938, 0.972, 17.269], [-1.016, 1.924, 17.267], [4.471, 3.871, 17.297], [2.278, 5.771, 17.23], [1.723, 2.917, 17.266], [-0.455, 4.806, 17.275], [1.159, 0.052, 17.248], [-1.034, 6.398, 18.667], [5.578, 0.667, 18.654], [3.373, 2.569, 18.68], [1.176, 4.5, 18.691], [0.627, 1.645, 18.633], [-1.583, 3.54, 18.694], [3.894, 5.437, 18.69], [3.943, 1.008, 20.086], [-1.044, 1.958, 20.076], [4.447, 3.858, 20.111], [2.264, 5.75, 20.088], [1.743, 2.92, 20.083], [-0.478, 4.79, 20.084], [1.154, 0.025, 20.067]]}}, {"contact_face": "(0001)", "contact_strains_percent": [-1.0, -1.0], "area_angstrom2": 89.7, "formula": "N68Si105W52", "electron_barrier_eV": 0.58, "hole_barrier_eV": 0.54, "interface_energy_J_per_m2": -1.54, "k_mesh": [4, 4, 1], "largest_force_eV_per_angstrom": 0.211, "relaxation_settled": true, "thickest_mixed_layer_angstrom": 1.5, "contact_atoms": 120, "contact_atoms_over_3.6_angstrom_from_the_semiconductors": 65, "structure_from_the_learned_potential": {"lattice_angstrom": [[-1.923, 9.993, 0.0], [-7.693, -6.662, 0.0], [-2.101, -6.471, 36.405]], "species": ["N", "N", "N", "N", "N", "N", "N", "N", "N", "N", "N", "N", "N", "W", "W", "W", "W", "W", "W", "W", "W", "W", "W", "W", "W", "W", "N", "N", "N", "N", "N", "N", "N", "N", "N", "N", "N", "N", "N", "Si", "Si", "Si", "Si", "Si", "Si", "Si", "N", "Si", "Si", "Si", "Si", "Si", "Si", "Si", "Si", "Si", "Si", "Si", "Si", "Si", "Si", "Si", "Si", "Si", "Si", "Si", "Si", "Si", "Si", "Si", "Si", "Si", "Si", "Si", "Si", "Si", "Si", "Si", "Si", "Si", "Si", "Si", "Si", "Si", "Si", "Si", "Si", "Si", "Si", "Si", "Si", "Si", "Si", "Si", "Si", "Si", "Si", "Si", "Si", "Si", "Si", "Si", "Si", "Si", "Si", "Si", "Si", "Si", "Si", "Si", "Si", "Si", "Si", "Si", "Si", "Si", "Si", "Si", "Si", "Si", "Si", "Si", "Si", "Si", "Si", "Si", "Si", "Si", "Si", "Si", "Si", "Si", "Si", "Si", "Si", "N", "Si", "Si", "N", "Si", "Si", "Si", "Si", "Si", "Si", "Si", "Si", "N", "N", "N", "N", "N", "N", "N", "N", "N", "N", "N", "N", "N", "W", "W", "W", "W", "W", "W", "W", "W", "W", "W", "W", "W", "W", "N", "N", "N", "N", "N", "N", "N", "N", "N", "N", "N", "N", "N", "W", "W", "W", "W", "W", "W", "W", "W", "W", "W", "W", "W", "W", "N", "N", "N", "N", "N", "N", "N", "N", "N", "N", "N", "N", "N", "W", "W", "W", "W", "W", "W", "W", "W", "W", "W", "W", "W", "W"], "cartesian_positions_angstrom": [[-7.251, -5.093, -14.694], [-1.227, -0.75, -14.639], [-7.956, 2.312, -14.621], [-1.915, 6.704, -14.599], [-3.551, 4.382, -14.582], [-2.369, 1.806, -14.58], [-8.421, -2.548, -14.577], [-5.206, 2.074, -14.578], [-5.632, -2.799, -14.568], [-4.736, 6.916, -14.56], [-3.99, -0.487, -14.555], [-6.351, 4.626, -14.553], [-6.814, -0.268, -14.537], [-9.332, 3.266, -13.357], [-5.801, -4.453, -13.212], [-3.705, 2.76, -13.184], [-2.062, 5.083, -13.176], [-0.886, 2.466, -13.189], [-4.142, -2.127, -13.159], [-3.213, 7.63, -13.153], [-5.336, 0.451, -13.152], [-8.164, 0.708, -13.11], [-4.855, 5.299, -13.092], [-2.516, 0.219, -13.084], [-6.542, 3.043, -13.08], [-6.966, -1.912, -13.056], [-1.927, 6.685, -11.933], [-4.662, 6.965, -11.914], [-7.281, -5.237, -11.932], [-1.096, -0.698, -11.9], [-5.169, 2.097, -11.895], [-4.005, -0.481, -11.873], [-6.829, -0.244, -11.862], [-5.59, -2.919, -11.853], [-8.117, 2.404, -11.865], [-0.825, 4.053, -11.842], [-2.368, 1.915, -11.839], [-6.401, 4.709, -11.828], [-3.457, 4.313, -11.827], [-2.194, 3.43, -10.893], [-9.391, 3.25, -10.858], [-4.938, -4.067, -10.612], [-4.959, 7.1, -10.194], [-5.258, 1.888, -10.164], [-6.474, -0.09, -10.168], [-4.227, -0.852, -10.154], [-5.903, -4.396, -9.264], [-1.97, 3.353, -8.449], [-1.935, 9.93, -8.423], [-5.692, 3.249, -8.31], [-3.872, 6.65, -8.217], [-7.667, -0.037, -8.195], [-7.685, 4.424, -7.832], [-3.798, 0.095, -8.108], [-5.818, -3.206, -7.994], [-1.841, 1.172, -7.527], [-1.928, 7.768, -7.528], [-3.841, 4.415, -7.483], [-7.809, -2.217, -7.447], [-3.824, -2.168, -7.38], [-5.78, 1.107, -7.362], [-7.693, -2.221, -5.104], [-1.923, 7.773, -5.104], [-5.77, 1.11, -5.104], [-7.693, 4.442, -5.104], [-1.923, 1.11, -5.104], [-3.846, 4.442, -5.104], [-3.846, -2.221, -5.104], [-5.77, -1.11, -4.318], [-7.693, 2.221, -4.318], [-3.846, 2.221, -4.318], [-5.77, 5.552, -4.318], [-7.693, -4.442, -4.318], [-1.923, 5.552, -4.318], [-1.923, -1.11, -4.318], [-5.77, -1.11, -1.963], [-7.693, 2.221, -1.963], [-3.846, 2.221, -1.963], [-5.77, 5.552, -1.963], [-7.693, -4.442, -1.963], [-1.923, 5.552, -1.963], [-1.923, -1.11, -1.963], [-3.846, 0.0, -1.178], [-5.77, 3.331, -1.178], [-1.923, 3.331, -1.178], [-3.846, 6.662, -1.178], [-5.77, -3.331, -1.178], [-7.693, 0.0, -1.178], [-1.923, 9.993, -1.178], [-3.846, 0.0, 1.178], [-5.77, 3.331, 1.178], [-1.923, 3.331, 1.178], [-3.846, 6.662, 1.178], [-5.77, -3.331, 1.178], [-7.693, 0.0, 1.178], [-1.923, 9.993, 1.178], [-1.923, 1.11, 1.963], [-3.846, 4.442, 1.963], [-7.693, -2.221, 1.963], [-1.923, 7.773, 1.963], [-3.846, -2.221, 1.963], [-5.77, 1.11, 1.963], [-7.693, 4.442, 1.963], [-1.923, 1.11, 4.318], [-3.846, 4.442, 4.318], [-7.693, -2.221, 4.318], [-1.923, 7.773, 4.318], [-3.846, -2.221, 4.318], [-5.77, 1.11, 4.318], [-7.693, 4.442, 4.318], [-7.693, -4.442, 5.104], [-1.923, 5.552, 5.104], [-5.77, -1.11, 5.104], [-7.693, 2.221, 5.104], [-1.923, -1.11, 5.104], [-3.846, 2.221, 5.104], [-5.77, 5.552, 5.104], [-1.943, 5.575, 7.384], [-3.922, 2.177, 7.469], [-7.683, 2.258, 7.458], [-7.678, -4.424, 7.486], [-5.811, 5.521, 7.484], [-1.953, -1.071, 7.481], [-5.733, -1.135, 7.512], [-1.994, 3.34, 8.05], [-7.7, 0.016, 8.107], [-3.87, 6.672, 8.134], [-1.926, 10.0, 8.269], [-5.758, -3.349, 8.402], [-5.78, 3.312, 8.386], [-3.845, 0.012, 8.43], [-1.863, 3.709, 10.308], [-7.856, -0.246, 10.389], [-3.808, 6.65, 10.434], [-9.268, 3.237, 10.572], [-8.202, -1.91, 10.609], [-5.533, -3.497, 10.81], [-5.694, 3.094, 10.814], [-1.062, 2.376, 11.127], [-3.822, 0.042, 10.918], [-1.915, 7.687, 11.313], [-3.808, 4.521, 11.404], [-6.039, 0.76, 11.517], [-3.6, -2.243, 11.511], [-7.44, 4.269, 11.781], [-7.604, -3.096, 11.846], [-2.02, 1.275, 12.042], [-1.931, 7.439, 13.095], [-3.608, 4.964, 13.158], [-1.267, 0.107, 13.239], [-6.686, 0.523, 13.218], [-2.96, -2.343, 13.206], [-7.955, 3.185, 13.262], [-8.341, -2.015, 13.259], [-6.47, 5.262, 13.321], [-7.262, -4.297, 13.359], [-2.424, 2.408, 13.392], [-4.0, 0.219, 13.47], [-5.207, 2.76, 13.424], [-5.627, -2.102, 13.414], [-2.072, 5.744, 14.366], [-3.293, 8.344, 14.402], [-8.151, 1.442, 14.412], [-4.914, 5.995, 14.452], [-6.964, -1.15, 14.525], [-7.428, -5.99, 14.528], [-3.732, 3.439, 14.562], [-4.18, -1.415, 14.615], [-5.335, 1.16, 14.64], [-5.784, -3.71, 14.618], [-6.522, 3.707, 14.636], [-0.922, 3.186, 14.645], [-2.561, 0.865, 14.718], [-1.947, 7.381, 15.805], [-3.55, 5.103, 15.888], [-2.798, -2.371, 15.926], [-6.867, 0.485, 15.962], [-8.469, -1.807, 15.95], [-8.035, 3.019, 15.974], [-1.182, -0.086, 15.992], [-6.357, 5.344, 16.025], [-7.272, -4.416, 16.035], [-5.66, -2.082, 16.063], [-2.4, 2.518, 16.078], [-5.193, 2.778, 16.087], [-4.036, 0.191, 16.127], [-8.185, 1.399, 17.393], [-7.424, -6.042, 17.456], [-3.267, 8.301, 17.403], [-4.873, 6.031, 17.405], [-6.547, 3.716, 17.489], [-0.908, 3.201, 17.491], [-2.534, 0.88, 17.525], [-4.163, -1.434, 17.493], [-5.796, -3.719, 17.484], [-2.102, 5.793, 17.35], [-3.709, 3.491, 17.443], [-5.379, 1.148, 17.503], [-6.998, -1.126, 17.455], [-6.858, 0.47, 18.91], [-8.026, 3.017, 18.91], [-1.95, 7.39, 18.876], [-3.564, 5.099, 18.853], [-5.212, 2.778, 18.9], [-7.277, -4.415, 18.919], [-1.204, -0.063, 18.922], [-2.825, -2.35, 18.892], [-6.385, 5.342, 18.903], [-8.466, -1.831, 18.884], [-2.388, 2.515, 18.911], [-4.026, 0.205, 18.94], [-5.659, -2.092, 18.917], [-8.173, 1.403, 20.341], [-7.435, -6.036, 20.362], [-3.285, 8.324, 20.366], [-4.924, 6.032, 20.313], [-6.555, 3.724, 20.368], [-0.91, 3.215, 20.375], [-2.522, 0.882, 20.388], [-4.162, -1.416, 20.365], [-5.798, -3.723, 20.361], [-2.078, 5.77, 20.292], [-3.73, 3.449, 20.284], [-5.376, 1.148, 20.362], [-7.001, -1.158, 20.369]]}, "structure_relaxed_in_r2scan": {"lattice_angstrom": [[-1.923, 9.993, 0.0], [-7.693, -6.662, 0.0], [-2.125, -6.751, 36.595]], "species": ["N", "N", "N", "N", "N", "N", "N", "N", "N", "N", "N", "N", "N", "W", "W", "W", "W", "W", "W", "W", "W", "W", "W", "W", "W", "W", "N", "N", "N", "N", "N", "N", "N", "N", "N", "N", "N", "N", "N", "Si", "Si", "Si", "Si", "Si", "Si", "Si", "N", "Si", "Si", "Si", "Si", "Si", "Si", "Si", "Si", "Si", "Si", "Si", "Si", "Si", "Si", "Si", "Si", "Si", "Si", "Si", "Si", "Si", "Si", "Si", "Si", "Si", "Si", "Si", "Si", "Si", "Si", "Si", "Si", "Si", "Si", "Si", "Si", "Si", "Si", "Si", "Si", "Si", "Si", "Si", "Si", "Si", "Si", "Si", "Si", "Si", "Si", "Si", "Si", "Si", "Si", "Si", "Si", "Si", "Si", "Si", "Si", "Si", "Si", "Si", "Si", "Si", "Si", "Si", "Si", "Si", "Si", "Si", "Si", "Si", "Si", "Si", "Si", "Si", "Si", "Si", "Si", "Si", "Si", "Si", "Si", "Si", "Si", "Si", "Si", "N", "Si", "Si", "N", "Si", "Si", "Si", "Si", "Si", "Si", "Si", "Si", "N", "N", "N", "N", "N", "N", "N", "N", "N", "N", "N", "N", "N", "W", "W", "W", "W", "W", "W", "W", "W", "W", "W", "W", "W", "W", "N", "N", "N", "N", "N", "N", "N", "N", "N", "N", "N", "N", "N", "W", "W", "W", "W", "W", "W", "W", "W", "W", "W", "W", "W", "W", "N", "N", "N", "N", "N", "N", "N", "N", "N", "N", "N", "N", "N", "W", "W", "W", "W", "W", "W", "W", "W", "W", "W", "W", "W", "W"], "cartesian_positions_angstrom": [[-7.262, -4.865, -14.821], [-1.222, -0.522, -14.738], [-7.963, 2.524, -14.712], [-1.901, 6.958, -14.657], [-3.546, 4.619, -14.68], [-2.396, 2.059, -14.674], [-8.429, -2.285, -14.654], [-5.229, 2.349, -14.551], [-5.596, -2.517, -14.659], [-4.681, 7.152, -14.602], [-3.945, -0.208, -14.525], [-6.335, 4.875, -14.655], [-6.857, -0.055, -14.45], [-9.328, 3.5, -13.437], [-5.792, -4.192, -13.353], [-3.718, 3.005, -13.276], [-2.068, 5.326, -13.236], [-0.882, 2.707, -13.306], [-4.109, -1.867, -13.275], [-3.214, 7.869, -13.217], [-5.332, 0.696, -13.224], [-8.165, 0.943, -13.158], [-4.838, 5.544, -13.196], [-2.504, 0.458, -13.154], [-6.532, 3.295, -13.171], [-6.986, -1.65, -13.111], [-1.931, 6.927, -12.008], [-4.682, 7.189, -11.984], [-7.27, -4.972, -12.067], [-1.069, -0.439, -11.968], [-5.19, 2.356, -11.967], [-3.98, -0.254, -11.938], [-6.812, 0.009, -11.895], [-5.561, -2.634, -12.025], [-8.095, 2.671, -11.949], [-0.856, 4.27, -11.921], [-2.355, 2.142, -11.954], [-6.411, 4.975, -11.97], [-3.454, 4.536, -11.903], [-2.244, 3.587, -10.898], [-9.322, 3.569, -10.917], [-5.031, -3.792, -10.735], [-4.985, 7.258, -10.232], [-5.035, 2.177, -10.188], [-6.391, 0.174, -10.187], [-4.194, -0.649, -10.191], [-6.258, -4.021, -9.696], [-1.982, 3.44, -8.447], [-1.876, 10.078, -8.433], [-5.772, 3.392, -8.325], [-3.886, 6.735, -8.248], [-7.634, 0.02, -8.232], [-7.693, 4.386, -7.395], [-3.806, 0.073, -8.07], [-5.93, -3.436, -8.14], [-1.857, 1.215, -7.545], [-1.913, 7.855, -7.58], [-3.871, 4.49, -7.505], [-7.767, -2.185, -7.457], [-3.936, -2.216, -7.421], [-5.755, 1.21, -7.394], [-7.693, -2.221, -5.104], [-1.923, 7.773, -5.104], [-5.77, 1.11, -5.104], [-7.693, 4.442, -5.104], [-1.923, 1.11, -5.104], [-3.846, 4.442, -5.104], [-3.846, -2.221, -5.104], [-5.77, -1.11, -4.318], [-7.693, 2.221, -4.318], [-3.846, 2.221, -4.318], [-5.77, 5.552, -4.318], [-7.693, -4.442, -4.318], [-1.923, 5.552, -4.318], [-1.923, -1.11, -4.318], [-5.77, -1.11, -1.963], [-7.693, 2.221, -1.963], [-3.846, 2.221, -1.963], [-5.77, 5.552, -1.963], [-7.693, -4.442, -1.963], [-1.923, 5.552, -1.963], [-1.923, -1.11, -1.963], [-3.846, 0.0, -1.178], [-5.77, 3.331, -1.178], [-1.923, 3.331, -1.178], [-3.846, 6.662, -1.178], [-5.77, -3.331, -1.178], [-7.693, 0.0, -1.178], [-1.923, 9.993, -1.178], [-3.846, 0.0, 1.178], [-5.77, 3.331, 1.178], [-1.923, 3.331, 1.178], [-3.846, 6.662, 1.178], [-5.77, -3.331, 1.178], [-7.693, 0.0, 1.178], [-1.923, 9.993, 1.178], [-1.923, 1.11, 1.963], [-3.846, 4.442, 1.963], [-7.693, -2.221, 1.963], [-1.923, 7.773, 1.963], [-3.846, -2.221, 1.963], [-5.77, 1.11, 1.963], [-7.693, 4.442, 1.963], [-1.923, 1.11, 4.318], [-3.846, 4.442, 4.318], [-7.693, -2.221, 4.318], [-1.923, 7.773, 4.318], [-3.846, -2.221, 4.318], [-5.77, 1.11, 4.318], [-7.693, 4.442, 4.318], [-7.693, -4.442, 5.104], [-1.923, 5.552, 5.104], [-5.77, -1.11, 5.104], [-7.693, 2.221, 5.104], [-1.923, -1.11, 5.104], [-3.846, 2.221, 5.104], [-5.77, 5.552, 5.104], [-1.933, 5.571, 7.382], [-3.92, 2.179, 7.463], [-7.671, 2.254, 7.452], [-7.652, -4.414, 7.483], [-5.811, 5.526, 7.486], [-1.941, -1.07, 7.487], [-5.705, -1.119, 7.509], [-1.981, 3.326, 8.033], [-7.68, 0.012, 8.092], [-3.862, 6.668, 8.121], [-1.909, 10.012, 8.259], [-5.745, -3.328, 8.41], [-5.776, 3.314, 8.378], [-3.823, 0.026, 8.446], [-1.859, 3.679, 10.281], [-7.834, -0.274, 10.364], [-3.827, 6.621, 10.422], [-9.132, 3.225, 10.556], [-8.224, -1.928, 10.604], [-5.532, -3.49, 10.823], [-5.715, 3.05, 10.806], [-1.066, 2.35, 11.14], [-3.83, 0.05, 10.958], [-1.915, 7.685, 11.248], [-3.812, 4.46, 11.354], [-6.042, 0.728, 11.522], [-3.602, -2.232, 11.484], [-7.381, 4.309, 11.836], [-7.604, -3.112, 11.858], [-2.044, 1.276, 12.056], [-1.914, 7.434, 13.012], [-3.619, 4.912, 13.078], [-1.281, 0.103, 13.222], [-6.664, 0.479, 13.214], [-2.968, -2.339, 13.165], [-7.962, 3.16, 13.242], [-8.314, -2.049, 13.211], [-6.504, 5.205, 13.292], [-7.262, -4.337, 13.343], [-2.432, 2.391, 13.406], [-4.019, 0.177, 13.508], [-5.213, 2.713, 13.46], [-5.615, -2.14, 13.425], [-2.052, 5.728, 14.22], [-3.283, 8.312, 14.369], [-8.138, 1.408, 14.35], [-4.924, 5.986, 14.339], [-6.949, -1.178, 14.522], [-7.44, -6.014, 14.514], [-3.737, 3.415, 14.57], [-4.175, -1.463, 14.647], [-5.331, 1.131, 14.672], [-5.791, -3.744, 14.624], [-6.534, 3.664, 14.65], [-0.916, 3.152, 14.639], [-2.577, 0.849, 14.725], [-1.901, 7.32, 15.582], [-3.539, 5.162, 15.6], [-2.746, -2.47, 15.779], [-6.889, 0.447, 15.944], [-8.469, -1.803, 15.798], [-8.063, 2.961, 15.912], [-1.206, -0.154, 15.933], [-6.371, 5.304, 15.98], [-7.28, -4.438, 15.991], [-5.681, -2.114, 16.108], [-2.417, 2.515, 16.118], [-5.197, 2.771, 16.129], [-4.045, 0.138, 16.164], [-8.317, 1.287, 17.308], [-7.473, -6.115, 17.345], [-3.409, 8.17, 17.635], [-4.763, 5.907, 17.223], [-6.526, 3.73, 17.548], [-0.975, 3.267, 17.579], [-2.542, 0.82, 17.522], [-4.202, -1.473, 17.596], [-5.761, -3.773, 17.474], [-2.156, 5.796, 17.067], [-3.738, 3.408, 17.628], [-5.405, 1.11, 17.532], [-7.161, -1.217, 17.515], [-6.941, 0.426, 18.884], [-8.089, 2.921, 18.704], [-2.037, 7.367, 19.098], [-3.64, 5.026, 19.094], [-5.275, 2.714, 18.972], [-7.274, -4.485, 18.722], [-1.211, -0.095, 18.833], [-2.846, -2.312, 19.197], [-6.442, 5.281, 19.066], [-8.445, -1.954, 19.172], [-2.377, 2.444, 19.01], [-4.051, 0.186, 19.006], [-5.692, -2.122, 19.006], [-8.191, 1.473, 20.303], [-7.416, -6.039, 20.149], [-3.267, 8.375, 20.584], [-4.948, 5.996, 20.4], [-6.661, 3.67, 20.526], [-0.872, 3.116, 20.546], [-2.486, 0.817, 20.469], [-4.166, -1.4, 20.498], [-5.923, -3.828, 20.406], [-2.14, 5.705, 20.375], [-3.78, 3.417, 20.405], [-5.439, 1.083, 20.437], [-6.986, -1.183, 20.466]]}}], "notes_on_the_results": {"notes": ["a negative interface energy may mean that the two crystals gain by reacting, or may come from where a free chemical potential was put in its range. The barrier is that of the arrangements found, and another search could give a different one", "the search could add or remove atoms at the chemical potentials given, as if from a reservoir, and the interface energy includes what that gained; had the two crystals been their only source, with pure elements left over, the same cells would give −1.38 J/m², or less if those elements reacted in turn"]}, "run_times": ["structure search with the learned potential PET-MAD, 5 runs (130 to 231 atoms): 656 to 1,425 s each on 16 vCPUs (AMD EPYC).", "r²SCAN relaxation in our DFT code, 3 runs (130 to 231 atoms): 94 to 814 s each on 16 vCPUs (AMD EPYC).", "r²SCAN single point in our DFT code (231 atoms): 1,709 s on 16 vCPUs (AMD EPYC).", "r²SCAN single point in our DFT code, 2 runs (130 to 225 atoms): 91 to 268 s each on 16 vCPUs (AMD EPYC)."]}